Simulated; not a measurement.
{"material": "amorphous Lu₀.₉Hf₀.₁O₁.₅₅ on GaN", "family": "amorphous insulators on GaN and silicon carbide", "design": {"channel": "GaN", "host": "Lu", "guest": "Hf", "share": 0.1, "nitrogen": 0}, "what": "one periodic stack of amorphous Lu₀.₉Hf₀.₁O₁.₅₅ and GaN(0001), with two interfaces", "formula": "Ga120Hf4Lu36H18N120O71", "method": "Quenched from the melt with the learned potential PET-MAD, and partly relaxed in r²SCAN with the channel's inner planes held. The barriers use this stack's line-up, HSE06 edges for the channel, and dielectric-dependent PBE0 edges for the vibrating glass. The channel is two mirrored halves, whose backs are capped with hydrogen and face each other across a gap.", "check_against_measurements": {"summary": "Barriers for holes were compared with 18 photoemission values from three groups, mostly of simple oxides on GaN. A change of insulator within one group's values was 0.63 eV off, against 1.03 eV for predicting no change, but among the metal oxides alone it was hardly better than predicting no change. Barriers for electrons failed the same check (1.6 eV off, no better than no change), and oxynitrides, the interface's own dipole and the other properties are unchecked.", "properties": {"barrier for holes": {"bar": "missed, with an error in a change of 0.63 eV, where 0.5 was allowed and predicting no change gives 1.03", "least_change_taken_as_resolved": "0.65 eV"}}, "failed": {"barrier for electrons": "an error in a change of 1.63 eV, against a bar of 0.50 and 1.60 for predicting no change"}}, "known_limit": "Against 12 measured cases on GaN and SiC, ten of this method's conduction edges were within about 0.8 eV, as often high as low. MgO's was about 3 eV too low, and that of an oxide of Al and Ti 1.5 eV too high. So a change in the barrier for electrons between insulators was no better than predicting none.", "caveats": ["By our own rule, a cell is partly crystallised if its cations' strongest Bragg peak is over half a perfect crystal's. Glassy ones have 0.15 to 0.4 of it, and some lie between.", "The hybrid's gaps of these glasses can miss those of real films by about 2 eV either way. Silica's is 9.9 eV against a measured 8.9 (Afanas'ev and Stesmans, 2000), and MgO's barriers on GaN are 2.3 eV for holes and 0.1 for electrons, against a measured 1.2 and 2.8 (Supardan and colleagues, 2019)."], "quench_ps": 13.8, "partly_crystallised": false, "strongest_bragg_peak_of_the_cations": 0.442, "barriers_ev": {"electrons": 1.47, "holes": 1.194}, "r2scan_gap_at_one_k_point_ev": 2.202, "largest_force_left_ev_angstrom": 0.076, "structure_from_learned_potential": {"lattice_angstrom": [[9.567, 5.524, 0.0], [-9.567, 5.524, 0.0], [0.0, 0.0, 45.041]], "sites_fractional": [["Ga", 0.9981, 0.4958, 0.6211], ["Ga", 0.1622, 0.8288, 0.6235], ["Ga", 0.9948, 0.9957, 0.6247], ["Ga", 0.1645, 0.3301, 0.6214], ["Ga", 0.3278, 0.6614, 0.6198], ["Ga", 0.3293, 0.1619, 0.6228], ["Ga", 0.4951, 0.4941, 0.624], ["Ga", 0.6587, 0.8244, 0.6227], ["Ga", 0.4977, 0.9941, 0.6236], ["Ga", 0.6623, 0.3277, 0.6205], ["Ga", 0.8277, 0.6613, 0.6234], ["Ga", 0.8318, 0.1609, 0.6187], ["N", 0.1621, 0.6648, 0.6078], ["N", 0.3313, 0.9961, 0.6095], ["N", 0.1615, 0.1596, 0.6092], ["N", 0.3326, 0.4961, 0.6079], ["N", 0.4972, 0.8294, 0.6082], ["N", 0.4946, 0.3285, 0.6086], ["N", 0.6612, 0.6606, 0.6091], ["N", 0.828, 0.989, 0.6086], ["N", 0.6613, 0.1594, 0.6078], ["N", 0.8303, 0.4973, 0.6086], ["N", 0.9951, 0.8299, 0.6097], ["N", 0.999, 0.3297, 0.6068], ["Ga", 0.1659, 0.667, 0.5647], ["Ga", 0.3333, 0.9995, 0.5657], ["Ga", 0.1657, 0.1652, 0.5655], ["Ga", 0.3339, 0.4993, 0.5648], ["Ga", 0.5004, 0.8336, 0.5649], ["Ga", 0.4989, 0.333, 0.5652], ["Ga", 0.6659, 0.6658, 0.5655], ["Ga", 0.8331, 0.9976, 0.565], ["Ga", 0.6653, 0.1653, 0.5646], ["Ga", 0.8332, 0.5003, 0.5651], ["Ga", 0.9994, 0.8332, 0.5659], ["Ga", 0.0006, 0.3335, 0.5642], ["N", 0.0, 0.5, 0.5511], ["N", 0.1667, 0.8333, 0.5511], ["N", 0.0, 0.0, 0.5511], ["N", 0.1667, 0.3333, 0.5511], ["N", 0.3333, 0.6667, 0.5511], ["N", 0.3333, 0.1667, 0.5511], ["N", 0.5, 0.5, 0.5511], ["N", 0.6667, 0.8333, 0.5511], ["N", 0.5, 0.0, 0.5511], ["N", 0.6667, 0.3333, 0.5511], ["N", 0.8333, 0.6667, 0.5511], ["N", 0.8333, 0.1667, 0.5511], ["Ga", 0.0, 0.5, 0.5076], ["Ga", 0.1667, 0.8333, 0.5076], ["Ga", 0.0, 0.0, 0.5076], ["Ga", 0.1667, 0.3333, 0.5076], ["Ga", 0.3333, 0.6667, 0.5076], ["Ga", 0.3333, 0.1667, 0.5076], ["Ga", 0.5, 0.5, 0.5076], ["Ga", 0.6667, 0.8333, 0.5076], ["Ga", 0.5, 0.0, 0.5076], ["Ga", 0.6667, 0.3333, 0.5076], ["Ga", 0.8333, 0.6667, 0.5076], ["Ga", 0.8333, 0.1667, 0.5076], ["N", 0.1667, 0.6667, 0.4934], ["N", 0.3333, 1.0, 0.4934], ["N", 0.1667, 0.1667, 0.4934], ["N", 0.3333, 0.5, 0.4934], ["N", 0.5, 0.8333, 0.4934], ["N", 0.5, 0.3333, 0.4934], ["N", 0.6667, 0.6667, 0.4934], ["N", 0.8333, 1.0, 0.4934], ["N", 0.6667, 0.1667, 0.4934], ["N", 0.8333, 0.5, 0.4934], ["N", 0.0, 0.8333, 0.4934], ["N", 1.0, 0.3333, 0.4934], ["Ga", 0.1667, 0.6667, 0.45], ["Ga", 0.3333, 1.0, 0.45], ["Ga", 0.1667, 0.1667, 0.45], ["Ga", 0.3333, 0.5, 0.45], ["Ga", 0.5, 0.8333, 0.45], ["Ga", 0.5, 0.3333, 0.45], ["Ga", 0.6667, 0.6667, 0.45], ["Ga", 0.8333, 1.0, 0.45], ["Ga", 0.6667, 0.1667, 0.45], ["Ga", 0.8333, 0.5, 0.45], ["Ga", 0.0, 0.8333, 0.45], ["Ga", 1.0, 0.3333, 0.45], ["N", 0.0, 0.5, 0.4357], ["N", 0.1667, 0.8333, 0.4357], ["N", 0.0, 0.0, 0.4357], ["N", 0.1667, 0.3333, 0.4357], ["N", 0.3333, 0.6667, 0.4357], ["N", 0.3333, 0.1667, 0.4357], ["N", 0.5, 0.5, 0.4357], ["N", 0.6667, 0.8333, 0.4357], ["N", 0.5, 0.0, 0.4357], ["N", 0.6667, 0.3333, 0.4357], ["N", 0.8333, 0.6667, 0.4357], ["N", 0.8333, 0.1667, 0.4357], ["Ga", 0.0, 0.5, 0.3923], ["Ga", 0.1667, 0.8333, 0.3923], ["Ga", 0.0, 0.0, 0.3923], ["Ga", 0.1667, 0.3333, 0.3923], ["Ga", 0.3333, 0.6667, 0.3923], ["Ga", 0.3333, 0.1667, 0.3923], ["Ga", 0.5, 0.5, 0.3923], ["Ga", 0.6667, 0.8333, 0.3923], ["Ga", 0.5, 0.0, 0.3923], ["Ga", 0.6667, 0.3333, 0.3923], ["Ga", 0.8333, 0.6667, 0.3923], ["Ga", 0.8333, 0.1667, 0.3923], ["N", 0.1667, 0.6667, 0.3781], ["N", 0.3333, 1.0, 0.3781], ["N", 0.1667, 0.1667, 0.3781], ["N", 0.3333, 0.5, 0.3781], ["N", 0.5, 0.8333, 0.3781], ["N", 0.5, 0.3333, 0.3781], ["N", 0.6667, 0.6667, 0.3781], ["N", 0.8333, 1.0, 0.3781], ["N", 0.6667, 0.1667, 0.3781], ["N", 0.8333, 0.5, 0.3781], ["N", 0.0, 0.8333, 0.3781], ["N", 1.0, 0.3333, 0.3781], ["H", 0.3333, 1.0, 0.3554], ["H", 0.1667, 0.1667, 0.3554], ["H", 0.3333, 0.5, 0.3554], ["H", 0.5, 0.8333, 0.3554], ["H", 0.6667, 0.6667, 0.3554], ["H", 0.6667, 0.1667, 0.3554], ["H", 0.8333, 0.5, 0.3554], ["H", 0.0, 0.8333, 0.3554], ["H", 1.0, 0.3333, 0.3554], ["Ga", 0.9977, 0.5059, 0.9996], ["Ga", 0.1651, 0.8384, 0.0004], ["Ga", 0.0027, 0.0067, 0.0005], ["Ga", 0.1639, 0.3401, 0.0004], ["Ga", 0.335, 0.6717, 0.9986], ["Ga", 0.3335, 0.1793, 0.0023], ["Ga", 0.5105, 0.511, 0.0008], ["Ga", 0.6646, 0.8379, 0.0], ["Ga", 0.5023, 0.0045, 0.9996], ["Ga", 0.6626, 0.335, 0.0008], ["Ga", 0.8356, 0.6783, 0.0015], ["Ga", 0.8329, 0.1753, 0.9997], ["N", 0.1674, 0.6714, 0.0133], ["N", 0.3347, 0.0073, 0.013], ["N", 0.1647, 0.1742, 0.0151], ["N", 0.3361, 0.5062, 0.0135], ["N", 0.4982, 0.8375, 0.0143], ["N", 0.5017, 0.3404, 0.0158], ["N", 0.6707, 0.6782, 0.0156], ["N", 0.8332, 0.0069, 0.0133], ["N", 0.6658, 0.1695, 0.0145], ["N", 0.8313, 0.5054, 0.014], ["N", 0.0037, 0.8417, 0.0155], ["N", 0.9979, 0.34, 0.0143], ["Ga", 0.1671, 0.667, 0.0571], ["Ga", 0.3338, 0.0008, 0.0573], ["Ga", 0.166, 0.1675, 0.0581], ["Ga", 0.3339, 0.501, 0.0571], ["Ga", 0.4996, 0.8335, 0.0575], ["Ga", 0.5007, 0.3345, 0.0584], ["Ga", 0.6671, 0.6682, 0.0583], ["Ga", 0.8332, 0.0008, 0.0571], ["Ga", 0.6667, 0.1667, 0.0577], ["Ga", 0.8332, 0.5005, 0.0574], ["Ga", 0.0007, 0.8345, 0.0582], ["Ga", 0.9997, 0.334, 0.0576], ["N", 0.0, 0.5, 0.0719], ["N", 0.1667, 0.8333, 0.0719], ["N", 0.0, 0.0, 0.0719], ["N", 0.1667, 0.3333, 0.0719], ["N", 0.3333, 0.6667, 0.0719], ["N", 0.3333, 0.1667, 0.0719], ["N", 0.5, 0.5, 0.0719], ["N", 0.6667, 0.8333, 0.0719], ["N", 0.5, 0.0, 0.0719], ["N", 0.6667, 0.3333, 0.0719], ["N", 0.8333, 0.6667, 0.0719], ["N", 0.8333, 0.1667, 0.0719], ["Ga", 0.0, 0.5, 0.1153], ["Ga", 0.1667, 0.8333, 0.1153], ["Ga", 0.0, 0.0, 0.1153], ["Ga", 0.1667, 0.3333, 0.1153], ["Ga", 0.3333, 0.6667, 0.1153], ["Ga", 0.3333, 0.1667, 0.1153], ["Ga", 0.5, 0.5, 0.1153], ["Ga", 0.6667, 0.8333, 0.1153], ["Ga", 0.5, 0.0, 0.1153], ["Ga", 0.6667, 0.3333, 0.1153], ["Ga", 0.8333, 0.6667, 0.1153], ["Ga", 0.8333, 0.1667, 0.1153], ["N", 0.1667, 0.6667, 0.1295], ["N", 0.3333, 1.0, 0.1295], ["N", 0.1667, 0.1667, 0.1295], ["N", 0.3333, 0.5, 0.1295], ["N", 0.5, 0.8333, 0.1295], ["N", 0.5, 0.3333, 0.1295], ["N", 0.6667, 0.6667, 0.1295], ["N", 0.8333, 1.0, 0.1295], ["N", 0.6667, 0.1667, 0.1295], ["N", 0.8333, 0.5, 0.1295], ["N", 0.0, 0.8333, 0.1295], ["N", 1.0, 0.3333, 0.1295], ["Ga", 0.1667, 0.6667, 0.173], ["Ga", 0.3333, 1.0, 0.173], ["Ga", 0.1667, 0.1667, 0.173], ["Ga", 0.3333, 0.5, 0.173], ["Ga", 0.5, 0.8333, 0.173], ["Ga", 0.5, 0.3333, 0.173], ["Ga", 0.6667, 0.6667, 0.173], ["Ga", 0.8333, 1.0, 0.173], ["Ga", 0.6667, 0.1667, 0.173], ["Ga", 0.8333, 0.5, 0.173], ["Ga", 0.0, 0.8333, 0.173], ["Ga", 1.0, 0.3333, 0.173], ["N", 0.0, 0.5, 0.1872], ["N", 0.1667, 0.8333, 0.1872], ["N", 0.0, 0.0, 0.1872], ["N", 0.1667, 0.3333, 0.1872], ["N", 0.3333, 0.6667, 0.1872], ["N", 0.3333, 0.1667, 0.1872], ["N", 0.5, 0.5, 0.1872], ["N", 0.6667, 0.8333, 0.1872], ["N", 0.5, 0.0, 0.1872], ["N", 0.6667, 0.3333, 0.1872], ["N", 0.8333, 0.6667, 0.1872], ["N", 0.8333, 0.1667, 0.1872], ["Ga", 0.0, 0.5, 0.2307], ["Ga", 0.1667, 0.8333, 0.2307], ["Ga", 0.0, 0.0, 0.2307], ["Ga", 0.1667, 0.3333, 0.2307], ["Ga", 0.3333, 0.6667, 0.2307], ["Ga", 0.3333, 0.1667, 0.2307], ["Ga", 0.5, 0.5, 0.2307], ["Ga", 0.6667, 0.8333, 0.2307], ["Ga", 0.5, 0.0, 0.2307], ["Ga", 0.6667, 0.3333, 0.2307], ["Ga", 0.8333, 0.6667, 0.2307], ["Ga", 0.8333, 0.1667, 0.2307], ["N", 0.1667, 0.6667, 0.2449], ["N", 0.3333, 1.0, 0.2449], ["N", 0.1667, 0.1667, 0.2449], ["N", 0.3333, 0.5, 0.2449], ["N", 0.5, 0.8333, 0.2449], ["N", 0.5, 0.3333, 0.2449], ["N", 0.6667, 0.6667, 0.2449], ["N", 0.8333, 1.0, 0.2449], ["N", 0.6667, 0.1667, 0.2449], ["N", 0.8333, 0.5, 0.2449], ["N", 0.0, 0.8333, 0.2449], ["N", 1.0, 0.3333, 0.2449], ["H", 0.3333, 1.0, 0.2675], ["H", 0.1667, 0.1667, 0.2675], ["H", 0.3333, 0.5, 0.2675], ["H", 0.5, 0.8333, 0.2675], ["H", 0.6667, 0.6667, 0.2675], ["H", 0.6667, 0.1667, 0.2675], ["H", 0.8333, 0.5, 0.2675], ["H", 0.0, 0.8333, 0.2675], ["H", 1.0, 0.3333, 0.2675], ["O", 0.7535, 0.1266, 0.8339], ["O", 0.5029, 0.0086, 0.9574], ["Lu", 0.4437, 0.5694, 0.8103], ["Lu", 0.5831, 0.9187, 0.821], ["Lu", 0.5149, 0.3217, 0.6894], ["O", 0.5737, 0.7573, 0.7842], ["Lu", 0.386, 0.7562, 0.7572], ["O", 0.834, 0.1877, 0.9577], ["Lu", 0.3145, 0.9432, 0.8076], ["Hf", 0.5012, 0.8351, 0.9298], ["Lu", 0.2075, 0.2261, 0.8126], ["Lu", 0.6596, 0.643, 0.6936], ["O", 0.8276, 0.3663, 0.9073], ["O", 0.9598, 0.6943, 0.7348], ["O", 0.164, 0.5243, 0.9028], ["O", 0.1788, 0.3357, 0.6619], ["O", 0.2783, 0.0804, 0.7811], ["Lu", 0.7656, 0.8776, 0.7618], ["O", 0.9872, 0.9998, 0.6678], ["O", 0.8396, 0.8731, 0.902], ["O", 0.1644, 0.85, 0.9586], ["O", 0.5378, 0.5219, 0.9611], ["O", 0.8173, 0.6691, 0.6647], ["O", 0.9365, 0.8739, 0.7848], ["Lu", 0.6236, 0.0819, 0.7453], ["O", 0.7168, 0.8571, 0.8466], ["O", 0.9359, 0.4314, 0.72], ["O", 0.3426, 0.8617, 0.9091], ["O", 0.9995, 0.4747, 0.6615], ["O", 0.3171, 0.6517, 0.6606], ["O", 0.5097, 0.7045, 0.8995], ["O", 0.6581, 0.3234, 0.9602], ["O", 0.3191, 0.1839, 0.8512], ["O", 0.327, 0.8256, 0.7169], ["Hf", 0.6833, 0.7001, 0.8784], ["O", 0.9814, 0.1761, 0.9033], ["O", 0.4794, 0.9593, 0.665], ["Hf", 0.8435, 0.494, 0.7463], ["O", 0.3293, 0.1622, 0.6651], ["O", 0.8326, 0.1493, 0.6588], ["O", 0.8505, 0.6993, 0.9613], ["O", 0.1778, 0.0102, 0.9057], ["O", 0.2832, 0.5583, 0.777], ["O", 0.7998, 0.157, 0.716], ["Lu", 0.3254, 0.5506, 0.8731], ["O", 0.1524, 0.9865, 0.7171], ["Lu", 0.1591, 0.1686, 0.8836], ["Lu", 0.958, 0.8732, 0.8321], ["O", 0.331, 0.2024, 0.9615], ["O", 0.2336, 0.4152, 0.8326], ["Lu", 0.3246, 0.9911, 0.8735], ["O", 0.4855, 0.9565, 0.7802], ["O", 0.8318, 0.6877, 0.8535], ["O", 0.4068, 0.3838, 0.7848], ["O", 0.9932, 0.513, 0.9583], ["O", 0.4595, 0.9923, 0.8413], ["O", 0.511, 0.4881, 0.6651], ["Lu", 0.66, 0.186, 0.9272], ["O", 0.154, 0.8368, 0.6642], ["O", 0.6589, 0.3104, 0.6612], ["Lu", 0.8375, 0.0133, 0.9377], ["O", 0.6714, 0.0094, 0.9072], ["Lu", 0.3259, 0.9874, 0.6914], ["Lu", 0.7954, 0.9924, 0.6897], ["O", 0.3559, 0.2938, 0.7223], ["Lu", 0.1641, 0.4871, 0.6878], ["Lu", 0.8276, 0.0577, 0.8685], ["Lu", 0.3347, 0.0393, 0.9399], ["Lu", 0.1687, 0.1806, 0.692], ["Lu", 0.2843, 0.4081, 0.7482], ["O", 0.6716, 0.4784, 0.7216], ["O", 0.7889, 0.0731, 0.7713], ["Lu", 0.9534, 0.2691, 0.7529], ["O", 0.1641, 0.3574, 0.9595], ["O", 0.9694, 0.4747, 0.8387], ["Lu", 0.8236, 0.3066, 0.682], ["O", 0.1527, 0.8849, 0.8397], ["O", 0.3438, 0.6954, 0.9573], ["Lu", 0.1453, 0.5645, 0.8101], ["O", 0.9812, 0.6669, 0.9091], ["O", 0.6338, 0.8076, 0.6663], ["O", 0.5968, 0.8844, 0.7246], ["O", 0.519, 0.5472, 0.8528], ["Lu", 0.9877, 0.8133, 0.6917], ["O", 0.6772, 0.5269, 0.8993], ["O", 0.6748, 0.2971, 0.7689], ["Lu", 0.9919, 0.8475, 0.93], ["Lu", 0.008, 0.3558, 0.9294], ["Lu", 0.7886, 0.5141, 0.9384], ["Lu", 0.4575, 0.25, 0.7593], ["Lu", 0.8656, 0.5249, 0.8714], ["O", 0.1118, 0.2551, 0.775], ["Lu", 0.5113, 0.3499, 0.8716], ["O", 0.9478, 0.4406, 0.7789], ["O", 0.3712, 0.6031, 0.7168], ["O", 0.8167, 0.837, 0.7169], ["Lu", 0.1627, 0.679, 0.9311], ["O", 0.1956, 0.7602, 0.7811], ["O", 0.4782, 0.1699, 0.903], ["Hf", 0.4521, 0.7885, 0.6896], ["O", 0.4973, 0.149, 0.7197], ["O", 0.024, 0.0859, 0.8451], ["O", 0.6794, 0.372, 0.8455], ["O", 0.3291, 0.3687, 0.896], ["Lu", 0.3538, 0.3868, 0.9423], ["O", 0.9994, 0.0049, 0.9598], ["O", 0.3632, 0.6966, 0.8322], ["Lu", 0.7854, 0.3149, 0.8159], ["O", 0.6523, 0.8558, 0.9591], ["O", 0.1072, 0.3107, 0.7178], ["Lu", 0.1007, 0.8771, 0.7593]]}, "structure_after_r2scan": {"lattice_angstrom": [[9.567, 5.524, 0.0], [-9.567, 5.524, 0.0], [0.0, 0.0, 45.041]], "sites_fractional": [["Ga", 0.9985, 0.4945, 0.6214], ["Ga", 0.1629, 0.8283, 0.6236], ["Ga", 0.9956, 0.9951, 0.6251], ["Ga", 0.165, 0.3292, 0.6217], ["Ga", 0.3281, 0.6602, 0.6203], ["Ga", 0.3304, 0.1614, 0.6231], ["Ga", 0.4962, 0.4936, 0.6243], ["Ga", 0.659, 0.8235, 0.6229], ["Ga", 0.4979, 0.9928, 0.6237], ["Ga", 0.6633, 0.3268, 0.6206], ["Ga", 0.8283, 0.661, 0.6236], ["Ga", 0.8319, 0.1598, 0.6189], ["N", 0.1627, 0.6638, 0.6079], ["N", 0.3321, 0.9955, 0.6095], ["N", 0.1624, 0.159, 0.6093], ["N", 0.3332, 0.4953, 0.608], ["N", 0.4973, 0.8281, 0.6083], ["N", 0.4956, 0.3281, 0.6086], ["N", 0.6619, 0.6601, 0.6091], ["N", 0.8285, 0.9881, 0.6087], ["N", 0.6617, 0.1584, 0.6077], ["N", 0.8311, 0.4969, 0.6086], ["N", 0.9958, 0.8296, 0.6097], ["N", 0.9993, 0.3285, 0.6069], ["Ga", 0.166, 0.6669, 0.5649], ["Ga", 0.3334, 0.9995, 0.5658], ["Ga", 0.1658, 0.1652, 0.5657], ["Ga", 0.334, 0.4992, 0.5651], ["Ga", 0.5003, 0.8335, 0.5651], ["Ga", 0.4989, 0.333, 0.5654], ["Ga", 0.666, 0.6657, 0.5657], ["Ga", 0.8331, 0.9974, 0.5652], ["Ga", 0.6652, 0.1651, 0.5647], ["Ga", 0.8334, 0.5004, 0.5653], ["Ga", 0.9994, 0.8332, 0.5661], ["Ga", 0.0007, 0.3334, 0.5644], ["N", 0.0, 0.5, 0.5511], ["N", 0.1667, 0.8333, 0.5511], ["N", 0.0, 0.0, 0.5511], ["N", 0.1667, 0.3333, 0.5511], ["N", 0.3333, 0.6667, 0.5511], ["N", 0.3333, 0.1667, 0.5511], ["N", 0.5, 0.5, 0.5511], ["N", 0.6667, 0.8333, 0.5511], ["N", 0.5, 0.0, 0.5511], ["N", 0.6667, 0.3333, 0.5511], ["N", 0.8333, 0.6667, 0.5511], ["N", 0.8333, 0.1667, 0.5511], ["Ga", 0.0, 0.5, 0.5076], ["Ga", 0.1667, 0.8333, 0.5076], ["Ga", 0.0, 0.0, 0.5076], ["Ga", 0.1667, 0.3333, 0.5076], ["Ga", 0.3333, 0.6667, 0.5076], ["Ga", 0.3333, 0.1667, 0.5076], ["Ga", 0.5, 0.5, 0.5076], ["Ga", 0.6667, 0.8333, 0.5076], ["Ga", 0.5, 0.0, 0.5076], ["Ga", 0.6667, 0.3333, 0.5076], ["Ga", 0.8333, 0.6667, 0.5076], ["Ga", 0.8333, 0.1667, 0.5076], ["N", 0.1667, 0.6667, 0.4934], ["N", 0.3333, 1.0, 0.4934], ["N", 0.1667, 0.1667, 0.4934], ["N", 0.3333, 0.5, 0.4934], ["N", 0.5, 0.8333, 0.4934], ["N", 0.5, 0.3333, 0.4934], ["N", 0.6667, 0.6667, 0.4934], ["N", 0.8333, 1.0, 0.4934], ["N", 0.6667, 0.1667, 0.4934], ["N", 0.8333, 0.5, 0.4934], ["N", 0.0, 0.8333, 0.4934], ["N", 1.0, 0.3333, 0.4934], ["Ga", 0.1667, 0.6667, 0.45], ["Ga", 0.3333, 1.0, 0.45], ["Ga", 0.1667, 0.1667, 0.45], ["Ga", 0.3333, 0.5, 0.45], ["Ga", 0.5, 0.8333, 0.45], ["Ga", 0.5, 0.3333, 0.45], ["Ga", 0.6667, 0.6667, 0.45], ["Ga", 0.8333, 1.0, 0.45], ["Ga", 0.6667, 0.1667, 0.45], ["Ga", 0.8333, 0.5, 0.45], ["Ga", 0.0, 0.8333, 0.45], ["Ga", 1.0, 0.3333, 0.45], ["N", 0.0, 0.5, 0.4357], ["N", 0.1667, 0.8333, 0.4357], ["N", 0.0, 0.0, 0.4357], ["N", 0.1667, 0.3333, 0.4357], ["N", 0.3333, 0.6667, 0.4357], ["N", 0.3333, 0.1667, 0.4357], ["N", 0.5, 0.5, 0.4357], ["N", 0.6667, 0.8333, 0.4357], ["N", 0.5, 0.0, 0.4357], ["N", 0.6667, 0.3333, 0.4357], ["N", 0.8333, 0.6667, 0.4357], ["N", 0.8333, 0.1667, 0.4357], ["Ga", 0.0, 0.5, 0.3923], ["Ga", 0.1667, 0.8333, 0.3923], ["Ga", 0.0, 0.0, 0.3923], ["Ga", 0.1667, 0.3333, 0.3923], ["Ga", 0.3333, 0.6667, 0.3923], ["Ga", 0.3333, 0.1667, 0.3923], ["Ga", 0.5, 0.5, 0.3923], ["Ga", 0.6667, 0.8333, 0.3923], ["Ga", 0.5, 0.0, 0.3923], ["Ga", 0.6667, 0.3333, 0.3923], ["Ga", 0.8333, 0.6667, 0.3923], ["Ga", 0.8333, 0.1667, 0.3923], ["N", 0.1667, 0.6667, 0.3781], ["N", 0.3333, 1.0, 0.3781], ["N", 0.1667, 0.1667, 0.3781], ["N", 0.3333, 0.5, 0.3781], ["N", 0.5, 0.8333, 0.3781], ["N", 0.5, 0.3333, 0.3781], ["N", 0.6667, 0.6667, 0.3781], ["N", 0.8333, 1.0, 0.3781], ["N", 0.6667, 0.1667, 0.3781], ["N", 0.8333, 0.5, 0.3781], ["N", 0.0, 0.8333, 0.3781], ["N", 1.0, 0.3333, 0.3781], ["H", 0.3333, 1.0, 0.3554], ["H", 0.1667, 0.1667, 0.3554], ["H", 0.3333, 0.5, 0.3554], ["H", 0.5, 0.8333, 0.3554], ["H", 0.6667, 0.6667, 0.3554], ["H", 0.6667, 0.1667, 0.3554], ["H", 0.8333, 0.5, 0.3554], ["H", 0.0, 0.8333, 0.3554], ["H", 1.0, 0.3333, 0.3554], ["Ga", 0.9998, 0.506, 0.9995], ["Ga", 0.1665, 0.8384, 0.0003], ["Ga", 0.0039, 0.006, 0.0006], ["Ga", 0.1657, 0.3403, 0.0004], ["Ga", 0.3367, 0.6722, 0.9987], ["Ga", 0.3351, 0.1803, 0.0023], ["Ga", 0.5124, 0.5112, 0.0009], ["Ga", 0.6658, 0.8381, 0.0002], ["Ga", 0.5043, 0.0048, 0.9995], ["Ga", 0.6643, 0.3347, 0.0008], ["Ga", 0.8372, 0.6779, 0.0015], ["Ga", 0.8347, 0.1753, 0.9996], ["N", 0.1691, 0.6718, 0.0134], ["N", 0.3365, 0.0081, 0.0129], ["N", 0.1659, 0.1742, 0.0151], ["N", 0.3379, 0.5066, 0.0135], ["N", 0.4997, 0.838, 0.0143], ["N", 0.5037, 0.3406, 0.0159], ["N", 0.6725, 0.6785, 0.0156], ["N", 0.8346, 0.0068, 0.0134], ["N", 0.6676, 0.1695, 0.0145], ["N", 0.833, 0.5052, 0.014], ["N", 0.0051, 0.8414, 0.0155], ["N", 0.9998, 0.3401, 0.0143], ["Ga", 0.1672, 0.6671, 0.0571], ["Ga", 0.3341, 0.0009, 0.0571], ["Ga", 0.1661, 0.1676, 0.058], ["Ga", 0.3341, 0.5011, 0.057], ["Ga", 0.4997, 0.8336, 0.0574], ["Ga", 0.5009, 0.3346, 0.0583], ["Ga", 0.6674, 0.6683, 0.0581], ["Ga", 0.8333, 0.0008, 0.0571], ["Ga", 0.6668, 0.1667, 0.0576], ["Ga", 0.8334, 0.5005, 0.0573], ["Ga", 0.0008, 0.8344, 0.0581], ["Ga", 0.9998, 0.3341, 0.0575], ["N", 0.0, 0.5, 0.0719], ["N", 0.1667, 0.8333, 0.0719], ["N", 0.0, 0.0, 0.0719], ["N", 0.1667, 0.3333, 0.0719], ["N", 0.3333, 0.6667, 0.0719], ["N", 0.3333, 0.1667, 0.0719], ["N", 0.5, 0.5, 0.0719], ["N", 0.6667, 0.8333, 0.0719], ["N", 0.5, 0.0, 0.0719], ["N", 0.6667, 0.3333, 0.0719], ["N", 0.8333, 0.6667, 0.0719], ["N", 0.8333, 0.1667, 0.0719], ["Ga", 0.0, 0.5, 0.1153], ["Ga", 0.1667, 0.8333, 0.1153], ["Ga", 0.0, 0.0, 0.1153], ["Ga", 0.1667, 0.3333, 0.1153], ["Ga", 0.3333, 0.6667, 0.1153], ["Ga", 0.3333, 0.1667, 0.1153], ["Ga", 0.5, 0.5, 0.1153], ["Ga", 0.6667, 0.8333, 0.1153], ["Ga", 0.5, 0.0, 0.1153], ["Ga", 0.6667, 0.3333, 0.1153], ["Ga", 0.8333, 0.6667, 0.1153], ["Ga", 0.8333, 0.1667, 0.1153], ["N", 0.1667, 0.6667, 0.1295], ["N", 0.3333, 1.0, 0.1295], ["N", 0.1667, 0.1667, 0.1295], ["N", 0.3333, 0.5, 0.1295], ["N", 0.5, 0.8333, 0.1295], ["N", 0.5, 0.3333, 0.1295], ["N", 0.6667, 0.6667, 0.1295], ["N", 0.8333, 1.0, 0.1295], ["N", 0.6667, 0.1667, 0.1295], ["N", 0.8333, 0.5, 0.1295], ["N", 0.0, 0.8333, 0.1295], ["N", 1.0, 0.3333, 0.1295], ["Ga", 0.1667, 0.6667, 0.173], ["Ga", 0.3333, 1.0, 0.173], ["Ga", 0.1667, 0.1667, 0.173], ["Ga", 0.3333, 0.5, 0.173], ["Ga", 0.5, 0.8333, 0.173], ["Ga", 0.5, 0.3333, 0.173], ["Ga", 0.6667, 0.6667, 0.173], ["Ga", 0.8333, 1.0, 0.173], ["Ga", 0.6667, 0.1667, 0.173], ["Ga", 0.8333, 0.5, 0.173], ["Ga", 0.0, 0.8333, 0.173], ["Ga", 1.0, 0.3333, 0.173], ["N", 0.0, 0.5, 0.1872], ["N", 0.1667, 0.8333, 0.1872], ["N", 0.0, 0.0, 0.1872], ["N", 0.1667, 0.3333, 0.1872], ["N", 0.3333, 0.6667, 0.1872], ["N", 0.3333, 0.1667, 0.1872], ["N", 0.5, 0.5, 0.1872], ["N", 0.6667, 0.8333, 0.1872], ["N", 0.5, 0.0, 0.1872], ["N", 0.6667, 0.3333, 0.1872], ["N", 0.8333, 0.6667, 0.1872], ["N", 0.8333, 0.1667, 0.1872], ["Ga", 0.0, 0.5, 0.2307], ["Ga", 0.1667, 0.8333, 0.2307], ["Ga", 0.0, 0.0, 0.2307], ["Ga", 0.1667, 0.3333, 0.2307], ["Ga", 0.3333, 0.6667, 0.2307], ["Ga", 0.3333, 0.1667, 0.2307], ["Ga", 0.5, 0.5, 0.2307], ["Ga", 0.6667, 0.8333, 0.2307], ["Ga", 0.5, 0.0, 0.2307], ["Ga", 0.6667, 0.3333, 0.2307], ["Ga", 0.8333, 0.6667, 0.2307], ["Ga", 0.8333, 0.1667, 0.2307], ["N", 0.1667, 0.6667, 0.2449], ["N", 0.3333, 1.0, 0.2449], ["N", 0.1667, 0.1667, 0.2449], ["N", 0.3333, 0.5, 0.2449], ["N", 0.5, 0.8333, 0.2449], ["N", 0.5, 0.3333, 0.2449], ["N", 0.6667, 0.6667, 0.2449], ["N", 0.8333, 1.0, 0.2449], ["N", 0.6667, 0.1667, 0.2449], ["N", 0.8333, 0.5, 0.2449], ["N", 0.0, 0.8333, 0.2449], ["N", 1.0, 0.3333, 0.2449], ["H", 0.3333, 1.0, 0.2675], ["H", 0.1667, 0.1667, 0.2675], ["H", 0.3333, 0.5, 0.2675], ["H", 0.5, 0.8333, 0.2675], ["H", 0.6667, 0.6667, 0.2675], ["H", 0.6667, 0.1667, 0.2675], ["H", 0.8333, 0.5, 0.2675], ["H", 0.0, 0.8333, 0.2675], ["H", 1.0, 0.3333, 0.2675], ["O", 0.7551, 0.123, 0.8343], ["O", 0.5062, 0.009, 0.9574], ["Lu", 0.4488, 0.5677, 0.8102], ["Lu", 0.5852, 0.9152, 0.8212], ["Lu", 0.5179, 0.3208, 0.6897], ["O", 0.5771, 0.7555, 0.7839], ["Lu", 0.388, 0.7544, 0.7571], ["O", 0.8374, 0.1869, 0.9578], ["Lu", 0.3184, 0.9434, 0.8078], ["Hf", 0.5042, 0.8333, 0.9296], ["Lu", 0.2107, 0.2248, 0.8131], ["Lu", 0.6597, 0.6414, 0.6942], ["O", 0.8314, 0.3662, 0.9077], ["O", 0.9638, 0.692, 0.7348], ["O", 0.1692, 0.5228, 0.9031], ["O", 0.178, 0.3323, 0.6621], ["O", 0.2803, 0.0786, 0.781], ["Lu", 0.7691, 0.8759, 0.762], ["O", 0.9885, 0.9984, 0.6679], ["O", 0.8413, 0.8697, 0.9022], ["O", 0.1677, 0.8494, 0.9587], ["O", 0.5423, 0.521, 0.9613], ["O", 0.8177, 0.6696, 0.6647], ["O", 0.9387, 0.8688, 0.7848], ["Lu", 0.6269, 0.0804, 0.7454], ["O", 0.7204, 0.8544, 0.8465], ["O", 0.9421, 0.4313, 0.7199], ["O", 0.3461, 0.8608, 0.9093], ["O", 0.9995, 0.4714, 0.6615], ["O", 0.3168, 0.6485, 0.6608], ["O", 0.5121, 0.7002, 0.8998], ["O", 0.661, 0.3211, 0.9604], ["O", 0.3223, 0.1805, 0.851], ["O", 0.3281, 0.8228, 0.7167], ["Hf", 0.6863, 0.6971, 0.8783], ["O", 0.985, 0.1739, 0.9035], ["O", 0.4786, 0.9563, 0.6648], ["Hf", 0.8483, 0.4918, 0.7464], ["O", 0.3318, 0.1613, 0.6652], ["O", 0.8298, 0.1462, 0.6588], ["O", 0.8544, 0.6973, 0.9614], ["O", 0.181, 0.0088, 0.9059], ["O", 0.2862, 0.5568, 0.7771], ["O", 0.8048, 0.1555, 0.7163], ["Lu", 0.3292, 0.5485, 0.8732], ["O", 0.1539, 0.9849, 0.717], ["Lu", 0.1627, 0.1665, 0.8839], ["Lu", 0.9615, 0.8705, 0.8321], ["O", 0.334, 0.2048, 0.9616], ["O", 0.2383, 0.4146, 0.8324], ["Lu", 0.328, 0.9882, 0.8738], ["O", 0.4897, 0.9547, 0.7802], ["O", 0.8357, 0.6851, 0.8535], ["O", 0.4122, 0.3828, 0.7847], ["O", 0.9979, 0.5125, 0.9584], ["O", 0.4627, 0.9901, 0.8415], ["O", 0.5132, 0.4875, 0.6651], ["Lu", 0.663, 0.1845, 0.9267], ["O", 0.1556, 0.8365, 0.6641], ["O", 0.6603, 0.3085, 0.661], ["Lu", 0.8396, 0.0113, 0.9379], ["O", 0.6742, 0.007, 0.9072], ["Lu", 0.3284, 0.9855, 0.6918], ["Lu", 0.796, 0.9897, 0.6899], ["O", 0.3588, 0.2907, 0.7224], ["Lu", 0.1644, 0.484, 0.6883], ["Lu", 0.8312, 0.0546, 0.8685], ["Lu", 0.3379, 0.0407, 0.9404], ["Lu", 0.1714, 0.1785, 0.6923], ["Lu", 0.2887, 0.407, 0.7484], ["O", 0.6764, 0.4776, 0.7213], ["O", 0.7927, 0.0709, 0.7717], ["Lu", 0.9573, 0.267, 0.7535], ["O", 0.1674, 0.3578, 0.9597], ["O", 0.9724, 0.4706, 0.8385], ["Lu", 0.8235, 0.3041, 0.6825], ["O", 0.1556, 0.8809, 0.8398], ["O", 0.3471, 0.6958, 0.9575], ["Lu", 0.15, 0.5644, 0.8103], ["O", 0.9839, 0.6653, 0.9091], ["O", 0.6349, 0.8066, 0.666], ["O", 0.5999, 0.8832, 0.7242], ["O", 0.5235, 0.545, 0.8526], ["Lu", 0.9889, 0.8106, 0.6919], ["O", 0.6786, 0.5237, 0.8991], ["O", 0.6784, 0.2941, 0.7686], ["Lu", 0.9947, 0.8456, 0.9297], ["Lu", 0.0111, 0.3541, 0.9291], ["Lu", 0.7885, 0.5121, 0.9383], ["Lu", 0.4598, 0.2468, 0.7595], ["Lu", 0.8704, 0.5228, 0.8714], ["O", 0.1162, 0.2529, 0.7752], ["Lu", 0.5144, 0.3472, 0.8714], ["O", 0.952, 0.4395, 0.7789], ["O", 0.3764, 0.6021, 0.7167], ["O", 0.8199, 0.8352, 0.717], ["Lu", 0.1664, 0.6787, 0.9308], ["O", 0.1997, 0.7597, 0.7811], ["O", 0.481, 0.1687, 0.9029], ["Hf", 0.4535, 0.7859, 0.6896], ["O", 0.5022, 0.1478, 0.7192], ["O", 0.0283, 0.0839, 0.8451], ["O", 0.6837, 0.3701, 0.8454], ["O", 0.3333, 0.3669, 0.8956], ["Lu", 0.3575, 0.3891, 0.9421], ["O", 0.0003, 0.0015, 0.9601], ["O", 0.3688, 0.6958, 0.8323], ["Lu", 0.7877, 0.3111, 0.8159], ["O", 0.6539, 0.8548, 0.9593], ["O", 0.1116, 0.309, 0.7181], ["Lu", 0.1037, 0.8751, 0.7593]]}, "definitions": "The barrier for holes is the channel's valence edge less the insulator's, and that for electrons is the insulator's conduction edge less the channel's. By our own rule, the glass's valence edge passes over one filled level for every 20 anions, which in oxides usually puts it 0.2 to 0.7 eV under the highest, and with nitrogen can put it further. Its conduction edge passes over up to as many empty levels that are spread over fewer than ten atoms.", "run_times": ["r²SCAN and HSE06 on the channel's crystal (4 atoms): 11 s on 16 vCPUs (Intel Xeon).", "melt, quench and vibrations of the glass with PET-MAD, 6 runs (102 atoms): 1,011 to 1,503 s each on 4 vCPUs (Intel Xeon).", "r²SCAN relaxation of the glass in the DFT code, 6 runs (102 atoms): 425 to 1,458 s each on 16 vCPUs (Intel Xeon).", "levels of the glass in the DFT code, once with HSE06 and twice with dielectric-dependent PBE0, 6 runs (102 atoms): 861 to 1,681 s each on 16 vCPUs (Intel Xeon).", "melt and quench of the insulator on the channel with PET-MAD, 10 runs (279 atoms): 492 to 1,626 s each on 16 vCPUs (AMD EPYC, Intel Xeon).", "r²SCAN relaxation of the stack in the DFT code, 10 runs (369 atoms): 461 to 1,441 s each on 16 vCPUs (AMD EPYC, Intel Xeon)."]}